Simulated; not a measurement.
{"formula": "Rb3UF7", "space_group": "Cm", "property": "effective masses", "method": {"name": "r²SCAN+U without spin–orbit coupling or phonons, as the bare bands' conductivity masses, averaged over each edge's carriers at 300 K", "program": "The DFT code and BoltzTraP2 26.3.1"}, "notes": ["A carrier's mass is the harmonic mean over directions.", "The distance to the next band is the least at one k-point, among the states within 0.1 eV of the edge.", "The masses are averaged over magnetic domains.", "A density-of-states mass is that of one band with both spins which would hold as many carriers.", "The moments are held in their order, which a real crystal may have lost at 300 K. Another order, even of nearly the same energy, can halve or double a heavy mass.", "Values are capped at 50 mₑ. A heavier mass is only rough, and the interpolation's noise can make it far too light.", "These masses can depend strongly on the U, and with the same U two codes differed by a quarter in one of our tests. Real carriers in such a crystal may hop as small polarons, which are left out.", "In reality an actinide's 5f bands are much changed by spin–orbit coupling and by correlation, which are left out, so the figures for any edge that is made of them are only a rough guide.", "Coordinates of k are in the reciprocal axes of the conventional cell.", "The remaining notes are on the crystal's structure and ground state.", "The ground state's moments on uranium are the spins alone, without the orbital moments that spin–orbit coupling brings. The real moments on uranium, and their order, may be quite different, or they may vanish.", "An order of f orbitals can distort a crystal far more here than it really does.", "In our tests on UO₂, CeO₂ and CeF₃, the gap in r²SCAN+U was about 1 to 3 eV too narrow (against the measured gaps in Chen and Kaltsoyannis, J. Phys. Chem. C 126, 11426, 2022; Lukens et al., Chemical Science, 2023; and Itoh et al., Journal of Luminescence, 2009).", "With spin–orbit coupling a gap in r²SCAN+U is usually too narrow, so it needn't be nearer the real one than the gap without.", "r²SCAN+U can choose the wrong magnetic order, or give one to a crystal that really has none."], "caution": "Some of these results are doubtful; see the notes after them.", "structure": {"cell": {"a": 9.023, "b": 8.674, "c": 7.35, "beta": 124.29}, "sites": [["Rb", "2a", 0, 0, 0], ["Rb", "4b", 0.0048, 0.2638, 0.5189], ["U", "2a", 0.4602, 0, -0.0141], ["F", "2a", 0.1499, 0, 0.7599], ["F", "2a", 0.3653, 0, 0.2087], ["F", "2a", 0.6322, 0, 0.8559], ["F", "4b", 0.1349, 0.3193, 0.2315], ["F", "4b", 0.3736, 0.2174, 0.7832]], "relaxed_in": "r²SCAN+U (U = 1 eV on uranium)", "starting_structure": "a calculated one from the Alexandria database"}, "values": {"electron_mass_mₑ": "over 50", "electron_masses_by_direction_mₑ": {"along b": "over 50", "at 3° from a": "over 50", "at 3° from the normal to the ab plane": "over 50"}, "electron_density_of_states_mass_mₑ": 26, "effective_density_of_conduction_states_at_300_K_per_cm3": 3.2e+21, "conduction_bottom_at": "zone-boundary point k = (0.5, 0.5, 0)", "distance_to_the_next_conduction_band_of_its_spin_eV": 0.13, "distance_to_the_conduction_bottom_of_the_other_spin_eV": 0.86, "hole_mass_mₑ": "over 50", "hole_masses_by_direction_mₑ": {"at 2° from a": "over 50", "at 2° from the normal to the ab plane": "over 50", "along b": "over 50"}, "hole_density_of_states_mass_mₑ": 28, "effective_density_of_valence_states_at_300_K_per_cm3": 3.8e+21, "valence_top_at": "zone-boundary point k = (1, 0, −0.5)", "distance_to_the_next_valence_band_of_its_spin_eV": 0.07, "distance_to_the_valence_top_of_the_other_spin_eV": "over 3"}, "ground_state": {"method": "r²SCAN+U", "program": "dft", "energy_above_hull_meV_per_atom": 16, "magnetic_order": "ferromagnetic", "kind_of_order_is_decided_in_this_method": false}, "notes_on_the_results": {"notes": ["The conduction band comes within 0.02 eV of its bottom at the zone-boundary point k = (0, 0, 0.5) too.", "Electrons, whose edge lies at the zone-boundary point k = (0.5, 0.5, 0): 710 mₑ along b, 740 at 3° from a and 8500 at 3° from the normal to the ab plane, with a harmonic mean of 1000. Their band comes within 0.02 eV of that edge at the zone-boundary point k = (0, 0, 0.5), where the gap counts as direct. Their density-of-states mass, that of one band with both spins which would hold as many carriers as all their valleys do, is 25.6 mₑ. At the edge's own wavevector, the next band of its spin lies 0.15 eV higher. Among the states within 0.1 eV of the edge, that vertical distance falls to about 0.13 eV. The other spin's edge lies about 0.86 eV higher.", "The valence band comes within 0.02 eV of its top at the zone-boundary point k = (0, 0, 0.5) too.", "Holes, whose edge lies at the zone-boundary point k = (1, 0, −0.5): 1300 mₑ at 2° from a, 3600 at 2° from the normal to the ab plane and 4400 along b, with a harmonic mean of 2400. Their band comes within 0.02 eV of that edge at the zone-boundary point k = (0, 0, 0.5), where the gap counts as direct. Their density-of-states mass, that of one band with both spins which would hold as many carriers as all their valleys do, is 28.3 mₑ. At the edge's own wavevector, the next band of its spin lies 0.08 eV lower. Among the states within 0.1 eV of the edge, that vertical distance falls to about 0.07 eV. The other spin's edge lies about 3.46 eV lower.", "HSE06 puts the conduction bottom at zone-boundary point k = (0, 1, 0), so the electrons' masses may differ from these.", "HSE06 puts the valence top at zone-boundary point k = (0, 1, 0), so the holes' masses may differ from these.", "The gap of these bands, 2.05 eV, is well under HSE06's, 3.59, so their edges may be other states than the real ones, or have other shapes.", "The remaining notes are on the crystal's structure and ground state.", "The magnetic order is undecided, since the lowest states are too close to rank with confidence.", "An order of the f orbitals strains the crystal by up to 1.2% and shifts atoms by up to 0.09 Å, which is averaged out in the structure that is given."], "on_the_method": {"known_error": "We have no test on magnets or on bands as narrow as its electrons' and holes', whose masses depend strongly on the functional and the U, and whose real carriers often hop as small polarons."}}, "run_times": {"this_property": ["r²SCAN+U single point with band energies, 5 runs (11 atoms, 180 k-points, spin-polarised): from 63 s (bands at 1 k-point) to 2.4 min (bands at 320 k-points) on 16 vCPUs (Intel Xeon), summing to 8.3 min.", "BoltzTraP2, band interpolation and Boltzmann transport (11 atoms, 5 bands, 148 irreducible k-points): 4 s on 4 vCPUs (Intel Xeon).", "Together these used 2.2 vCPU-hours."]}}